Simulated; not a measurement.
{"formula": "LaSi2", "space_group": "C2/m", "property": "Bader charges", "method": {"name": "r²SCAN, with Bader's analysis of the density", "program": "our DFT code", "known_error": "In our tests on over 100 crystals, our DFT code's and VASP's mean charges of an element differed by 0.01 e in the median, and by about 0.3 e at most, in perchlorates, where our DFT code's match a calculation with all the electrons."}, "notes": ["Sites are numbered by element in the order of the structure's list, and are given only where an element's atoms differ by 0.05 e or more.", "A Bader charge is not an oxidation state: in a salt it's usually smaller, and in an alloy it also counts how the atoms share the space.", "Our own script averages the atoms' charges, and gives any maximum of the density on a bond between two like atoms of a non-metal or metalloid to those atoms.", "Electrons between the atoms, as in an electride, count as an atom's unless the density has a maximum there."], "caution": "The crystal's structure or ground state is in some doubt; see the notes after the results.", "structure": {"cell": {"a": 11.22, "b": 3.946, "c": 6.273, "beta": 102.4}, "sites": [["La", "4i", 0.1762, 0, 0.2166], ["Si", "4i", 0.0888, 0, 0.6556], ["Si", "4i", 0.4486, 0, 0.1515]], "relaxed_in": "r²SCAN", "starting_structure": "a calculated one from the Alexandria database"}, "values": {"mean_charges_e": {"La": 1.32, "Si": -0.66}, "charges_of_unlike_sites_e": {"Si1": -0.5, "Si2": -0.82}, "mean_basin_volumes_Å3": {"La": 23.7, "Si": 22.1}}, "ground_state": {"method": "r²SCAN", "program": "our DFT code", "energy_above_hull_meV_per_atom": 91, "magnetic_order": "none"}, "notes_on_the_results": {"notes": ["The remaining notes are on the crystal's structure and ground state.", "The crystal lies 91 meV per atom above another structure of this formula, one from the Materials Project in space group I4_1/amd."]}, "run_times": {"this_property": ["Our DFT code, r²SCAN single point with Bader charges (6 atoms, 756 k-points): 21 s on 4 vCPUs (Intel Xeon)."]}}